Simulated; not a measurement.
{"material": "amorphous SiO₂/largely crystalline HfO₂ with an oxide layer of 50% Sr and 50% Ta", "family": "dipole layers between amorphous silica and largely crystalline hafnia", "design": {"dopant": "Ta", "codopant": "Sr", "share": 50}, "added_cations_1e14_per_cm2": {"Sr": 3.63, "Ta": 3.63}, "method": "Learned potentials made this structure. NEP89 quenched the two films, and PET-MAD relaxed them, and then, with every mass set to 25 u, melted the middle of the stack at 5000 K, held it at 3200 K for 4.5 ps, cooled it to 1400 K in 9 ps and then to 100 K, and relaxed it. r²SCAN at 500 eV (PAW, Γ point, dipole correction) then relaxed it for up to 12 steps, towards 0.12 eV/Å. Atoms tagged 0 stayed where the potentials put them, and those tagged 2 moved as one body. The undoped stacks' and crystalline oxides' values were calculated beforehand in the DFT code, with the same PAW files. A threshold shift is the vacuum step of a blank, which is the same stack with a layer of HfO₂, less this stack's.", "check_against_measurements": "This method missed its check: for six elements, differences between mean shifts were 0.32 V off, where 0.25 was allowed and predicting no change gives 0.44. That supports a large change's direction, and not its size. The other quantities are unchecked. Measured with Sr alone, in other stacks: the most negative of five caps of unknown dose (Kirsch et al., Applied Physics Letters, 2008), whose shifts were 0.25 to 0.6 V in size (Sivasubramani et al., VLSI Symposium 2007).", "limits": "There is no silicon channel, gate metal or fixed charge, and the layer was put at the interface by hand. The potentials have no explicit long-range electrostatics. PET-MAD's energies favour large dipoles more than r²SCAN's do, so it probably exaggerates differences between layers. The slab's free faces can set its gap. The melt's height is fixed by an assumed volume for each oxide, which the added thickness mostly repeats.", "note": "This is one small glass. Its step scatters from glass to glass by 0.6 to 1.2 V, depending on the layer, so only the mean of many is a prediction. A state's shares are as the DFT code divides it among the atoms, and another division would give other shares.", "zero_of_the_shifts": "The blank only adds HfO₂ to HfO₂, which should shift nothing, yet its vacuum step lies 0.26 ± 0.05 V from that of the stack with no layer, for an unknown cause. So the zero of these shifts is unsure by about that much, and those from the blank were mostly more negative than the measured ones.", "threshold_shift_of_all_cells_V": {"mean": -0.627, "standard_error": 0.074, "cells": 128, "mean_from_the_stack_with_no_layer": -0.362}, "r2SCAN": {"vacuum_step_hafnia_less_silica_eV": -0.701, "slab_gap_eV": 3.423, "highest_filled_state_shares": {"O": 0.94, "Si": 0.05, "Hf": 0.0, "Ta": 0.0, "Sr": 0.01}, "lowest_empty_state_shares": {"O": 0.44, "Si": 0.0, "Hf": 0.56, "Ta": 0.0, "Sr": 0.0}, "threshold_shift_V": -0.974, "largest_force_left_eV_per_angstrom": 0.067, "dopants": {"Sr": {"effective_coordination_number": 5.1, "oxygen_bond_angstrom": 2.492, "share_of_its_oxygens_on_Si": 0.38, "share_of_its_oxygens_on_Hf": 0.62}, "Ta": {"effective_coordination_number": 5.34, "oxygen_bond_angstrom": 1.947, "share_of_its_oxygens_on_Si": 0.17, "share_of_its_oxygens_on_Hf": 0.67}}, "Si_O_Si_bridges": 44, "oxygens_on_one_Si": 8, "O_O_bonds": 0}, "structure_from_the_learned_potentials": {"cell_angstrom": [10.5, 10.5, 30.0], "elements": "O O O Si O O O Si Si Si O O O O Si O O O O O O O O O O Si Si O O O Si Si O Si O O Si O O O Si Si Si O Si O O Si O O O O O O O O Si O Si O O Si Si O Si O Si Si O Si O O O Hf O O Hf O O Hf O O O Hf O O Hf Hf Hf O O Hf Hf O O O Hf Hf O O O O O O O Hf O Hf Hf Hf O O O O O O O Hf O O Hf O O Hf O Hf O O O Hf Hf O Hf O O O O O O O O Hf Hf O O O O O O Ta Ta O O Sr Sr Ta O O Sr Sr O O O Ta O O", "tags": "1001110110101101100000101001101011100010000010100111001000101100001101112212211111121222211122112122221221111212122211112211211111112121122221211111111111111111111111", "positions_angstrom": [[5.568, 10.018, 12.084], [8.244, 7.063, 5.416], [1.873, 1.411, 7.235], [5.768, 0.171, 13.55], [9.436, 3.447, 17.206], [2.58, 6.28, 10.379], [1.326, 9.439, 7.504], [7.637, 6.22, 11.272], [0.248, 2.914, 9.679], [7.905, 9.722, 8.712], [5.476, 3.655, 13.44], [9.821, 8.393, 6.694], [6.757, 3.355, 18.162], [0.252, 4.288, 13.395], [4.308, 3.884, 6.624], [8.728, 2.459, 19.561], [4.288, 3.805, 10.885], [9.495, 9.501, 9.041], [7.973, 9.884, 5.501], [5.726, 4.216, 5.901], [7.394, 2.097, 5.768], [3.8, 10.243, 7.73], [7.857, 0.293, 16.077], [7.485, 3.846, 7.818], [7.706, 6.038, 9.672], [7.238, 3.66, 6.205], [0.405, 1.994, 6.985], [8.138, 3.669, 13.298], [8.913, 5.903, 12.179], [1.698, 5.361, 7.971], [3.439, 7.01, 11.563], [2.68, 9.256, 8.352], [1.846, 3.524, 9.633], [1.764, 0.57, 11.082], [2.676, 9.534, 14.519], [7.784, 0.582, 7.831], [1.443, 4.853, 6.441], [3.001, 4.612, 5.93], [2.633, 4.467, 15.911], [8.394, 4.509, 5.426], [8.338, 4.94, 8.676], [3.43, 1.327, 7.625], [1.965, 6.646, 8.91], [0.536, 7.417, 8.967], [6.012, 8.821, 11.109], [4.382, 4.26, 8.228], [9.547, 4.123, 9.674], [0.031, 8.687, 8.097], [7.431, 8.528, 7.673], [2.244, 9.959, 9.852], [0.463, 1.63, 10.694], [4.651, 7.91, 10.901], [0.649, 3.451, 6.348], [0.347, 5.81, 5.637], [6.832, 9.561, 9.917], [4.195, 2.248, 6.537], [9.213, 5.822, 5.952], [9.158, 5.789, 7.579], [5.096, 4.518, 12.079], [9.852, 1.128, 6.104], [1.145, 10.086, 12.282], [6.941, 2.88, 14.028], [8.248, 0.815, 6.277], [3.086, 7.684, 8.292], [8.273, 8.459, 6.258], [10.147, 2.132, 8.38], [1.676, 8.986, 13.374], [3.512, 3.438, 9.483], [3.798, 1.894, 9.097], [9.286, 4.845, 13.432], [0.255, 8.551, 14.116], [6.474, 5.183, 11.673], [9.194, 1.013, 22.308], [5.27, 9.85, 23.009], [4.432, 4.248, 18.512], [3.996, 2.707, 24.206], [5.469, 6.17, 22.696], [1.412, 7.101, 16.107], [9.566, 7.814, 21.89], [0.131, 2.526, 18.929], [4.857, 9.681, 16.696], [8.913, 3.874, 21.922], [1.64, 8.162, 18.718], [2.89, 7.732, 23.953], [1.283, 4.203, 18.809], [1.102, 4.383, 22.513], [5.363, 2.637, 22.666], [7.824, 0.97, 23.844], [0.432, 6.379, 22.496], [4.326, 7.028, 15.937], [4.174, 0.605, 19.444], [2.445, 1.042, 20.655], [2.65, 4.386, 23.816], [3.451, 9.687, 24.401], [9.975, 9.0, 16.936], [7.204, 6.805, 21.697], [0.031, 2.581, 22.773], [3.007, 8.118, 17.02], [6.069, 8.118, 23.498], [6.918, 5.958, 24.194], [3.856, 4.29, 22.171], [6.384, 4.356, 22.289], [9.858, 1.008, 17.676], [8.784, 9.491, 23.806], [1.195, 8.328, 23.043], [7.991, 1.868, 17.43], [0.79, 2.296, 20.866], [4.324, 5.19, 16.718], [7.562, 3.878, 20.298], [8.045, 7.592, 23.368], [3.413, 2.75, 20.066], [9.192, 2.64, 24.326], [1.72, 6.278, 20.834], [1.519, 2.716, 24.378], [1.62, 6.141, 24.257], [1.174, 0.724, 22.838], [7.78, 7.839, 15.834], [2.974, 7.802, 20.346], [4.404, 6.183, 20.502], [7.938, 5.396, 19.034], [10.281, 9.82, 22.245], [3.923, 7.76, 22.295], [10.026, 9.749, 20.209], [3.104, 4.759, 20.125], [6.207, 0.027, 24.584], [1.259, 5.313, 17.114], [4.201, 8.363, 18.789], [8.894, 5.714, 14.792], [2.268, 9.593, 20.88], [8.057, 4.921, 17.042], [0.523, 9.806, 18.472], [5.82, 9.337, 20.893], [7.956, 4.284, 23.691], [2.178, 10.001, 16.943], [6.487, 0.909, 22.28], [9.801, 6.085, 17.196], [6.217, 9.347, 14.398], [6.717, 2.722, 24.174], [9.348, 6.016, 23.704], [3.873, 0.911, 22.33], [4.075, 5.998, 24.215], [9.919, 7.49, 15.668], [2.749, 1.106, 23.977], [6.958, 8.839, 18.209], [4.163, 1.887, 17.041], [7.277, 2.865, 15.616], [2.46, 7.8, 12.55], [2.916, 6.119, 18.019], [1.928, 1.657, 15.222], [6.761, 9.343, 16.315], [3.317, 0.623, 15.797], [1.539, 1.047, 18.862], [6.423, 0.881, 18.426], [6.251, 6.771, 14.262], [10.347, 0.386, 15.256], [5.488, 9.728, 19.159], [2.842, 1.505, 11.742], [4.127, 5.798, 12.506], [8.391, 7.649, 19.785], [2.318, 3.19, 13.369], [6.262, 5.282, 16.185], [5.893, 2.732, 20.512], [7.076, 7.704, 11.72], [4.978, 2.379, 18.777], [4.561, 0.907, 14.328], [6.898, 1.353, 13.446]]}, "structure_after_r2SCAN": {"cell_angstrom": [10.5, 10.5, 30.0], "elements": "O O O Si O O O Si Si Si O O O O Si O O O O O O O O O O Si Si O O O Si Si O Si O O Si O O O Si Si Si O Si O O Si O O O O O O O O Si O Si O O Si Si O Si O Si Si O Si O O O Hf O O Hf O O Hf O O O Hf O O Hf Hf Hf O O Hf Hf O O O Hf Hf O O O O O O O Hf O Hf Hf Hf O O O O O O O Hf O O Hf O O Hf O Hf O O O Hf Hf O Hf O O O O O O O O Hf Hf O O O O O O Ta Ta O O Sr Sr Ta O O Sr Sr O O O Ta O O", "tags": "1001110110101101100000101001101011100010000010100111001000101100001101112212211111121222211122112122221221111212122211112211211111112121122221211111111111111111111111", "positions_angstrom": [[5.337, 10.078, 11.837], [8.244, 7.063, 5.416], [1.873, 1.411, 7.235], [5.503, 0.195, 13.32], [9.272, 3.491, 16.908], [2.548, 6.213, 10.347], [1.326, 9.439, 7.504], [7.55, 6.283, 11.211], [0.229, 2.931, 9.67], [7.905, 9.722, 8.712], [5.361, 3.663, 13.333], [9.821, 8.393, 6.694], [6.5, 3.387, 17.838], [0.057, 4.292, 13.431], [4.308, 3.884, 6.624], [8.445, 2.484, 19.222], [4.258, 3.859, 10.815], [9.495, 9.501, 9.041], [7.973, 9.884, 5.501], [5.726, 4.216, 5.901], [7.394, 2.097, 5.768], [3.8, 10.243, 7.73], [7.619, 0.348, 15.777], [7.485, 3.846, 7.818], [7.608, 6.013, 9.625], [7.238, 3.66, 6.205], [0.405, 1.994, 6.985], [8.009, 3.573, 12.989], [8.851, 5.889, 12.04], [1.698, 5.361, 7.971], [3.35, 6.993, 11.525], [2.68, 9.256, 8.352], [1.82, 3.52, 9.591], [1.764, 0.611, 11.042], [2.46, 9.286, 14.531], [7.784, 0.582, 7.831], [1.443, 4.853, 6.441], [3.001, 4.612, 5.93], [2.424, 4.433, 15.56], [8.394, 4.509, 5.426], [8.338, 4.94, 8.676], [3.43, 1.327, 7.625], [1.965, 6.646, 8.91], [0.536, 7.417, 8.967], [5.921, 8.838, 11.01], [4.382, 4.26, 8.228], [9.538, 4.139, 9.657], [0.031, 8.687, 8.097], [7.431, 8.528, 7.673], [2.229, 9.97, 9.837], [0.43, 1.666, 10.707], [4.601, 7.84, 10.877], [0.649, 3.451, 6.348], [0.347, 5.81, 5.637], [6.783, 9.584, 9.857], [4.195, 2.248, 6.537], [9.213, 5.822, 5.952], [9.158, 5.789, 7.579], [4.993, 4.569, 12.028], [9.852, 1.128, 6.104], [1.157, 10.166, 12.259], [6.802, 2.875, 13.812], [8.248, 0.815, 6.277], [3.086, 7.684, 8.292], [8.273, 8.459, 6.258], [10.147, 2.132, 8.38], [1.5, 8.932, 13.269], [3.483, 3.434, 9.453], [3.798, 1.894, 9.097], [9.079, 4.797, 13.288], [-0.005, 8.557, 13.815], [6.332, 5.352, 11.705], [8.869, 1.072, 21.934], [4.946, 9.909, 22.634], [4.196, 4.316, 18.229], [3.672, 2.766, 23.832], [5.145, 6.229, 22.322], [1.118, 6.996, 15.657], [9.247, 7.881, 21.52], [-0.141, 2.58, 18.584], [4.676, 9.82, 16.394], [8.612, 3.937, 21.554], [1.275, 8.108, 18.308], [2.565, 7.792, 23.578], [1.048, 4.226, 18.459], [0.777, 4.442, 22.139], [5.039, 2.696, 22.292], [7.499, 1.029, 23.47], [0.108, 6.438, 22.122], [4.094, 7.056, 15.644], [3.884, 0.665, 19.061], [2.154, 1.112, 20.295], [2.325, 4.445, 23.441], [3.126, 9.746, 24.027], [9.809, 9.062, 16.568], [6.888, 6.856, 21.315], [-0.293, 2.64, 22.399], [2.62, 8.092, 16.552], [5.744, 8.177, 23.123], [6.594, 6.017, 23.819], [3.531, 4.349, 21.796], [6.059, 4.415, 21.915], [9.603, 1.023, 17.353], [8.459, 9.55, 23.432], [0.871, 8.387, 22.669], [7.748, 1.867, 17.193], [0.517, 2.376, 20.517], [4.054, 5.204, 16.425], [7.28, 3.929, 19.945], [7.72, 7.651, 22.993], [3.151, 2.795, 19.728], [8.868, 2.699, 23.951], [1.382, 6.329, 20.453], [1.194, 2.775, 24.004], [1.295, 6.2, 23.883], [0.849, 0.783, 22.463], [7.55, 7.88, 15.543], [2.64, 7.836, 19.925], [4.048, 6.254, 20.099], [7.717, 5.407, 18.691], [9.956, 9.879, 21.87], [3.599, 7.819, 21.92], [9.721, 9.818, 19.843], [2.777, 4.793, 19.773], [5.883, 0.086, 24.209], [0.956, 5.241, 16.714], [3.849, 8.407, 18.359], [8.514, 5.64, 14.587], [1.906, 9.657, 20.388], [7.82, 4.905, 16.686], [0.316, 9.867, 18.167], [5.404, 9.368, 20.524], [7.631, 4.343, 23.317], [2.044, 10.065, 16.808], [6.162, 0.968, 21.905], [9.542, 6.133, 16.891], [5.985, 9.36, 14.121], [6.393, 2.782, 23.8], [9.024, 6.075, 23.329], [3.549, 0.97, 21.956], [3.75, 6.057, 23.841], [9.632, 7.523, 15.39], [2.424, 1.165, 23.602], [6.683, 8.859, 17.908], [3.912, 2.029, 16.694], [7.188, 2.936, 15.375], [2.298, 7.792, 12.404], [2.584, 6.115, 17.611], [1.658, 1.562, 14.93], [6.539, 9.4, 16.039], [3.103, 0.66, 15.622], [1.274, 1.159, 18.501], [6.146, 0.909, 18.099], [5.994, 6.806, 14.075], [10.021, 0.459, 14.886], [5.141, 9.738, 18.774], [2.848, 1.579, 11.621], [3.969, 5.785, 12.499], [8.162, 7.654, 19.391], [2.156, 3.238, 13.263], [5.995, 5.283, 15.908], [5.635, 2.759, 20.174], [7.048, 7.791, 11.632], [4.724, 2.435, 18.475], [4.243, 0.861, 14.051], [6.659, 1.351, 13.265]]}, "run_times": ["melt and quench of 2 cells with the learned potential PET-MAD, 64 runs (166 atoms): 3,141 to 6,192 s each on 4 vCPUs (AMD EPYC).", "r²SCAN relaxation, 128 runs (166 atoms): 117 to 1,399 s each on 16 vCPUs (AMD EPYC, Intel Xeon).", "HSE06 single point, 4 runs (166 atoms): 472 to 750 s each on 16 vCPUs (AMD EPYC, Intel Xeon)."]}